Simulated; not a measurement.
{"subject": "A step of wet etching: the Si–O bond of Si(OH)₂(O⁻)–OSiH₃, attacked in water by HF₂⁻, with 3 further water molecules", "context": "The cluster is a free molecule that stands for one site of SiO₂ in an alkali, with no lattice to hold it. The etchant is met in buffered and dilute HF. Clusters and etchants are crossed systematically, so this needn't be a workable etch, and one step's rate isn't a film's etch rate.", "cluster_smiles": "[O-][Si:1](O)(O)[O:2][SiH3]", "etchant_smiles": "[F-:3].F", "numbered_atoms": "1 is the centre, 2 leaves it, and 3 or an atom like it attacks. Protons on N, O, S and halogens are free to move, so the names are of the starting forms.", "total_charge": -2, "method": {"search": "A learned potential (OrbMol-v2), with a correction for the solvent that we fitted to DFT, searched at random for the complexes, intermediates and saddles, with protons passing directly or by way of the other molecules. It kept only paths on which the named etchant breaks the named bond, though a water may bind the centre too, and which leave the cluster's other bonds whole. So an attack by another of the molecules, on another bond or on a capping group may be faster. Most of that search ran on a quicker network that we taught to copy the potential, which then refined the lowest. All structures are closed shells, so no path by way of radicals, or of the solid's own electrons and holes, was searched.", "structures_and_vibrations": "B3LYP-D4 in PySCF, in a C-PCM continuum of water with SMD's radii (but at least 2 Å for metals), then converged the lowest candidates, followed each saddle downhill to both its ends by relaxations in short steps, and gave the vibrations, by differences of its forces. Its basis is def2-SVP on H to F, and def2-TZVP on heavier atoms without the main groups' f functions, with diffuse functions on N, chalcogens and halogens. Every structure, vibration and energy here is from DFT or beyond. ", "energies": "Final energies are single points by PySCF, in the def2-TZVPD basis with density fitting, in SMD's continuum of water at 25 °C, with SMD18's radii for Br and I and at least 2 Å for each metal. Elements past Kr have def2's scalar-relativistic core potentials, and there is no other relativity, no spin–orbit coupling and no counterpoise correction. The second continuum is C-PCM, with 1.2 times the van der Waals radii (1.32 Å for H, and at least 2.4 Å for metals) and no surface tensions. The values in a vacuum are on the same structures. There most ions with two or more negative charges don't bind their last electrons, which only the basis holds in. CCSD(T) is a composite estimate of its basis limit in a vacuum, with ωB97M-V's solvation energy added: Hartree–Fock in quadruple zeta, MP2's correlation extrapolated from triple and quadruple zeta (both by PySCF), and Psi4's DLPNO-CCSD(T) less its local MP2 in triple zeta, with its normal cut-offs, but for a tight one on pairs and looser ones on triples. The bases are jun-cc-pV(n+d)Z for H, B to F and Al to Cl, cc-pwCVnZ for the d block, and aug-cc-pwCVnZ less its highest diffuse shell for the heavier p block, with core potentials from Cu on. The d block's outer cores and the heavier p block's d shells are correlated, and other cores are frozen. On 14 small reactions of ours, the local approximation was 0.014 eV (0.6% of their mean size) from canonical CCSD(T) on average, and at most 0.04 eV (3%), and bound every complex a little too weakly.", "charges_and_bond_orders": "Charges, Wiberg's bond orders (both in intrinsic atomic orbitals) and frontier levels are ωB97M-V's in SMD. Atoms are numbered by their lines in that point's own structure, and angles are in degrees.", "free_energies": "A free energy adds to each method's energy the zero-point and thermal terms of a rigid rotor and harmonic oscillator, with Grimme's free-rotor entropy for soft modes, at 1 mol/L. Each state is the lowest arrangement that was found for it, with no symmetry number or entropy of conformers, so values are for one bond. Changes of conformer and of hydrogen bonds, the moves of protons away from an intermediate's centre or within the reactants' and products' complexes, and a metal's uptake of water are all taken to be fast.", "barriers_and_rates": "The barrier is the largest rise in free energy along the path, from the separate reactants, their complex, or any intermediate that is reached before that rise's top. B3LYP-D4, with estimated thermal terms, judges which minima off the path are so reached. But where such a minimum seemed deep enough to raise the barrier, and its way in lay within about 30 kJ/mol of that top, ωB97M-V at 25 °C settles it for all methods. Every method's barrier is along the path that is lowest by ωB97M-V, which needn't be its own lowest. Rates are Eyring's, with no tunnelling or recrossing. The continuum is that of pure water at 25 °C at every temperature, which is a rough stand-in for a hot or concentrated bath, and its own entropy is counted in the energy. Bringing molecules together costs a gas's entropy here, so a barrier from the separate reactants probably grows too fast with temperature, by roughly 15 kJ/mol in 100 K, and these rates give no reliable activation energy."}, "known_errors": "These calculations missed their check against measurements, in every method. On 31 measured rates of molecules in water, ωB97M-V's barriers are 13 kJ/mol (17%) off on average, which is over a hundredfold in rate. It orders 49 of 53 clearly different pairs of molecules' rates rightly, but its differences are about as far off as the measured ones are large. Against 19 etch rates of Si, Ge and their compounds, each taken as one site's barrier, it's 27 kJ/mol (30%) off, and orders only 16 of 21 clear pairs rightly, so it doesn't predict selectivities. Its 22 activation energies are 30 kJ/mol (51%) too low on average. No molecule tested an oxidation, fluoride's attack on Si, or any bond of Si or Ge but Si–O, and nothing tested HfO₂, ZrO₂, a low-k film or any III–V compound but AlN. For Si–O bonds, ωB97M-V's barriers are 13 kJ/mol (19%) too high on average for four methylsiloxanes with H₃O⁺ and OH⁻, but 30 (30%) too low against six etch rates of silica. In our own tests, three new searches in place of the one, with an earlier and less thorough way of following them up, moved 102 barriers by 4 kJ/mol (6%) on average, 13 of them by over 10, and by at most 26. Converging and vibrating the structures again in a triple-zeta basis on every atom moved 21 smaller cases' barriers by 1.2 kJ/mol (1.4%) on average, and by at most 4. The forces leave out the grid's response. Adding it, on a finer grid, moved 34 structures' free energies by 0.3 kJ/mol on average (0.4% of a typical barrier), and by at most 3.", "separate_reactants": {"about": "The zero of every level is the cluster alone at 1 mol/L, and the etchant together with its waters at 1 mol/L, each in the continuum. The etchant's waters are arranged as in a further search, for forms with fewer hydrogen bonds, whose softer vibrations lower the free energy. ", "cluster": {"centre": "Si2", "centre's_charge": 1.86, "centre's_neighbours": [{"atoms": "Si2–O5", "group": "O(Si), which leaves", "length_ang": 1.664, "bond_order": 0.64, "charge": -1.04, "hydrogen_bonds_accepted": 0}, {"atoms": "Si2–O1", "group": "O", "length_ang": 1.567, "bond_order": 1.1, "charge": -1.23, "hydrogen_bonds_accepted": 0, "angle_from_the_leaving_atom": 115}, {"atoms": "Si2–O3", "group": "OH", "length_ang": 1.674, "bond_order": 0.67, "charge": -0.94, "hydrogen_bonds_accepted": 0, "angle_from_the_leaving_atom": 100}, {"atoms": "Si2–O4", "group": "OH", "length_ang": 1.671, "bond_order": 0.67, "charge": -0.94, "hydrogen_bonds_accepted": 0, "angle_from_the_leaving_atom": 106}], "highest_filled_eV": -9.71, "lowest_empty_eV": 0.782}, "etchant_with_its_waters": {"molecules": "HF₂⁻ + 3 H₂O", "highest_filled_eV": -11.33, "imaginary_modes_counted_as_real_per_cm": ["52i"]}}, "mechanism": "associative: the centre takes a new group, and the bond breaks afterwards", "lowest_path_found": [{"point": "the reactants' complex", "molecules": "Si₂H₆O₄ + 2 F⁻ + 3 H₂O", "free_energy_at_25_C_kJ_per_mol": {"ωB97M-V": -22.3, "PBE0-D3(BJ)": -30.4, "r²SCAN-D4": -37.8, "LC-ωPBE-D3(BJ)": -21.3, "CCSD(T)": -13.6, "ωB97M-V in C-PCM": -39.6}, "energy_without_thermal_terms_by_ωB97M-V_kJ_per_mol": -103.1, "centre": "Si2", "centre's_charge": 1.92, "centre's_neighbours": [{"atoms": "Si2–O5", "group": "O(Si), which leaves", "length_ang": 1.634, "bond_order": 0.7, "charge": -1.03, "hydrogen_bonds_accepted": 0}, {"atoms": "Si2–O1", "group": "OH", "length_ang": 1.632, "bond_order": 0.77, "charge": -0.97, "hydrogen_bonds_accepted": 0, "angle_from_the_leaving_atom": 108}, {"atoms": "Si2–O3", "group": "OH", "length_ang": 1.639, "bond_order": 0.75, "charge": -0.96, "hydrogen_bonds_accepted": 0, "angle_from_the_leaving_atom": 107}, {"atoms": "Si2–O4", "group": "OH", "length_ang": 1.629, "bond_order": 0.78, "charge": -0.97, "hydrogen_bonds_accepted": 0, "angle_from_the_leaving_atom": 105}], "imaginary_modes_counted_as_real_per_cm": ["6i"]}, {"point": "saddle 1", "what": "Between the two ends of its descents, Si2–F7 forms.", "unstable_mode_per_cm": "169i", "that_mode_mostly_changes": ["Si2–F7"], "free_energy_at_25_C_kJ_per_mol": {"ωB97M-V": 12.2, "PBE0-D3(BJ)": 17.6, "r²SCAN-D4": 3.1, "LC-ωPBE-D3(BJ)": 20.1, "CCSD(T)": 22.9, "ωB97M-V in C-PCM": 1.1}, "energy_without_thermal_terms_by_ωB97M-V_kJ_per_mol": -75.7, "centre": "Si2", "centre's_charge": 1.9, "centre's_neighbours": [{"atoms": "Si2–O5", "group": "O(Si), which leaves", "length_ang": 1.672, "bond_order": 0.63, "charge": -1.04, "hydrogen_bonds_accepted": 0}, {"atoms": "Si2–O1", "group": "OH", "length_ang": 1.651, "bond_order": 0.73, "charge": -0.91, "hydrogen_bonds_accepted": 1, "angle_from_the_leaving_atom": 99}, {"atoms": "Si2–O3", "group": "OH", "length_ang": 1.655, "bond_order": 0.73, "charge": -0.92, "hydrogen_bonds_accepted": 0, "angle_from_the_leaving_atom": 97}, {"atoms": "Si2–O4", "group": "OH", "length_ang": 1.658, "bond_order": 0.72, "charge": -0.92, "hydrogen_bonds_accepted": 0, "angle_from_the_leaving_atom": 98}, {"atoms": "Si2–F7", "group": "F", "length_ang": 2.209, "bond_order": 0.22, "charge": -0.69, "hydrogen_bonds_accepted": 2, "angle_from_the_leaving_atom": 176}]}, {"point": "intermediate 1", "what": "an adduct", "molecules": "Si₂H₆O₄F⁻ + F⁻ + 3 H₂O", "free_energy_at_25_C_kJ_per_mol": {"ωB97M-V": -3.1, "PBE0-D3(BJ)": 2.1, "r²SCAN-D4": -10.0, "LC-ωPBE-D3(BJ)": 2.8, "CCSD(T)": 2.3, "ωB97M-V in C-PCM": -15.2}, "energy_without_thermal_terms_by_ωB97M-V_kJ_per_mol": -93.6, "centre": "Si2", "centre's_charge": 1.89, "centre's_neighbours": [{"atoms": "Si2–O5", "group": "O(Si), which leaves", "length_ang": 1.777, "bond_order": 0.51, "charge": -1.03, "hydrogen_bonds_accepted": 1}, {"atoms": "Si2–O1", "group": "OH", "length_ang": 1.685, "bond_order": 0.69, "charge": -0.93, "hydrogen_bonds_accepted": 0, "angle_from_the_leaving_atom": 91}, {"atoms": "Si2–O3", "group": "OH", "length_ang": 1.688, "bond_order": 0.68, "charge": -0.92, "hydrogen_bonds_accepted": 0, "angle_from_the_leaving_atom": 90}, {"atoms": "Si2–O4", "group": "OH", "length_ang": 1.679, "bond_order": 0.68, "charge": -0.92, "hydrogen_bonds_accepted": 1, "angle_from_the_leaving_atom": 93}, {"atoms": "Si2–F7", "group": "F", "length_ang": 1.734, "bond_order": 0.47, "charge": -0.67, "hydrogen_bonds_accepted": 0, "angle_from_the_leaving_atom": 178}]}, {"point": "saddle 2", "what": "Between the two ends of its descents, Si2–O5 breaks.", "unstable_mode_per_cm": "150i", "that_mode_mostly_changes": ["Si2–O5"], "free_energy_at_25_C_kJ_per_mol": {"ωB97M-V": 34.2, "PBE0-D3(BJ)": 33.5, "r²SCAN-D4": 19.9, "LC-ωPBE-D3(BJ)": 43.2, "CCSD(T)": 42.0, "ωB97M-V in C-PCM": 18.0}, "energy_without_thermal_terms_by_ωB97M-V_kJ_per_mol": -53.2, "centre": "Si2", "centre's_charge": 1.93, "centre's_neighbours": [{"atoms": "Si2–O5", "group": "O(Si), which leaves", "length_ang": 2.354, "bond_order": 0.21, "charge": -1.08, "hydrogen_bonds_accepted": 1}, {"atoms": "Si2–O1", "group": "OH", "length_ang": 1.652, "bond_order": 0.73, "charge": -0.92, "hydrogen_bonds_accepted": 0, "angle_from_the_leaving_atom": 79}, {"atoms": "Si2–O3", "group": "OH", "length_ang": 1.633, "bond_order": 0.77, "charge": -0.94, "hydrogen_bonds_accepted": 0, "angle_from_the_leaving_atom": 87}, {"atoms": "Si2–O4", "group": "OH", "length_ang": 1.642, "bond_order": 0.74, "charge": -0.91, "hydrogen_bonds_accepted": 1, "angle_from_the_leaving_atom": 85}, {"atoms": "Si2–F7", "group": "F", "length_ang": 1.653, "bond_order": 0.55, "charge": -0.63, "hydrogen_bonds_accepted": 0, "angle_from_the_leaving_atom": 173}]}, {"point": "the products' complex", "molecules": "SiH₃O₃F + SiH₃O⁻ + F⁻ + 3 H₂O", "free_energy_at_25_C_kJ_per_mol": {"ωB97M-V": -4.8, "PBE0-D3(BJ)": -17.0, "r²SCAN-D4": -27.2, "LC-ωPBE-D3(BJ)": -0.6, "CCSD(T)": -0.8, "ωB97M-V in C-PCM": -23.9}, "energy_without_thermal_terms_by_ωB97M-V_kJ_per_mol": -83.7, "centre": "Si2", "centre's_charge": 1.97, "centre's_neighbours": [{"atoms": "Si2–O5", "group": "O(Si), which leaves", "length_ang": 3.581, "bond_order": 0, "charge": -1.03, "hydrogen_bonds_accepted": 3}, {"atoms": "Si2–O1", "group": "OH", "length_ang": 1.63, "bond_order": 0.77, "charge": -0.96, "hydrogen_bonds_accepted": 0}, {"atoms": "Si2–O3", "group": "OH", "length_ang": 1.617, "bond_order": 0.8, "charge": -0.97, "hydrogen_bonds_accepted": 0}, {"atoms": "Si2–O4", "group": "OH", "length_ang": 1.622, "bond_order": 0.79, "charge": -0.97, "hydrogen_bonds_accepted": 0}, {"atoms": "Si2–F7", "group": "F", "length_ang": 1.618, "bond_order": 0.6, "charge": -0.6, "hydrogen_bonds_accepted": 0}]}], "barrier": {"at_25_C_kJ_per_mol": {"ωB97M-V": 56.5, "PBE0-D3(BJ)": 63.9, "r²SCAN-D4": 57.6, "LC-ωPBE-D3(BJ)": 64.4, "CCSD(T)": 55.7, "ωB97M-V in C-PCM": 57.6}, "range_over_the_methods_kJ_per_mol": 8.7, "that_range_as_percent_of_ωB97M-V's_barrier": 15, "by_ωB97M-V_it_runs": "from the reactants' complex to saddle 2", "its_parts_by_ωB97M-V_kJ_per_mol": {"energy_in_a_vacuum": 16.9, "the_continuum": 32.9, "zero_point_energy": 1.4, "thermal_enthalpy": -2.6, "minus_T_times_entropy": 7.8}, "the_same_rise_by_the_structures'_B3LYP-D4_kJ_per_mol": 77.7}, "rates": [{"celsius": 25, "barrier_by_ωB97M-V_kJ_per_mol": 56.5, "log10_of_the_rate_per_second_with_1_mol_per_L_of_etchant": {"ωB97M-V": 2.9, "PBE0-D3(BJ)": 1.6, "r²SCAN-D4": 2.7, "LC-ωPBE-D3(BJ)": 1.5, "CCSD(T)": 3.0, "ωB97M-V in C-PCM": 2.7}, "log10_of_the_dilute_rate_constant_from_the_separate_reactants_by_ωB97M-V_L_per_mol_s": 6.8}, {"celsius": 80, "barrier_by_ωB97M-V_kJ_per_mol": 57.4, "log10_of_the_rate_per_second_with_1_mol_per_L_of_etchant": {"ωB97M-V": 4.4, "PBE0-D3(BJ)": 3.3, "r²SCAN-D4": 4.2, "LC-ωPBE-D3(BJ)": 3.2, "CCSD(T)": 4.5, "ωB97M-V in C-PCM": 4.2}}], "net_reaction": {"about": "That bond's reaction with the neutral reagent, between separate molecules in the continuum with no explicit water, each at 1 mol/L but for water, which is pure. Against eight measured equilibria, ωB97M-V's net reactions are 28 kJ/mol (109%) too favourable for the four in which HF replaces a borate's OH, and 6 (47%) off on average for the rest. Against the NBS tables (Wagman et al., J. Phys. Chem. Ref. Data 11, Suppl. 2, 1982), ωB97M-V in SMD hydrates a lone HF 14 kJ/mol (43%) too weakly, and a water 4 kJ/mol (16%) too strongly, which by itself makes the side with HF too high.", "smiles": "F + [O-][Si](O)(O)O[SiH3] >> O[SiH3] + [O-][Si](O)(O)F", "free_energy_at_25_C_kJ_per_mol": {"ωB97M-V": -42.9, "PBE0-D3(BJ)": -41.9, "r²SCAN-D4": -44.6, "LC-ωPBE-D3(BJ)": -41.3, "CCSD(T)": -41.4, "ωB97M-V in C-PCM": -41.9}, "energy_without_thermal_terms_by_ωB97M-V_kJ_per_mol": -35.1}, "starts_in_the_search": 9893, "doubts": ["With a charge of -2, the continuum's errors are likely to be much larger than usual."], "series": ["Si(OH)₂–OSiH₃, with OH or O⁻ on the centre, in which what changes is the number of O⁻ groups on the centre", "Si(OH)₂(O⁻)–OSiH₃ with each etchant"], "structures_ang": {"the separate cluster": ["O 0.897 0.891 -1.695", "Si 0.567 0.892 -0.163", "O -0.487 2.078 0.370", "O 1.960 1.037 0.749", "O -0.204 -0.472 0.395", "Si -0.911 -1.812 -0.233", "H -0.258 2.983 0.115", "H 1.840 1.101 1.708", "H -2.080 -1.452 -1.077", "H 0.048 -2.587 -1.061", "H -1.371 -2.659 0.894"], "the reactants' complex": ["O 0.346 0.401 1.615", "Si 1.244 -0.197 0.390", "O 0.594 -1.585 -0.192", "O 1.523 0.891 -0.789", "O 2.721 -0.562 0.987", "Si 3.518 -1.185 2.281", "F -0.422 1.757 -2.141", "F -2.166 0.422 1.330", "O -2.156 2.543 -0.274", "O -1.953 -0.156 -2.926", "O -2.065 -1.446 -0.487", "H -0.397 -1.601 -0.322", "H 0.740 1.234 -1.333", "H 4.961 -1.229 1.951", "H 3.034 -2.556 2.577", "H 3.309 -0.330 3.475", "H -0.662 0.416 1.526", "H -1.510 2.279 -0.973", "H -2.188 1.764 0.335", "H -1.363 0.609 -2.659", "H -2.785 0.251 -3.207", "H -2.202 -0.733 0.195", "H -2.119 -0.988 -1.360"], "saddle 1": ["O -0.236 1.183 0.420", "Si -1.122 -0.127 0.893", "O -2.771 0.006 0.876", "O -0.422 -1.616 0.694", "O -0.914 0.004 2.547", "Si 0.229 -0.383 3.649", "F -1.515 -0.392 -1.264", "F 1.931 0.641 -2.809", "O -0.367 1.778 -2.287", "O 0.413 -1.525 -2.800", "O 2.531 0.597 -0.256", "H -3.104 -0.070 -0.032", "H -0.408 -1.912 -0.228", "H 1.593 -0.075 3.146", "H 0.173 -1.826 3.997", "H -0.019 0.409 4.879", "H -0.282 1.464 -0.524", "H 0.522 1.401 -2.538", "H -0.930 0.981 -2.159", "H 1.037 -0.754 -2.838", "H -0.341 -1.173 -2.276", "H 1.659 0.778 0.143", "H 2.343 0.609 -1.234"], "intermediate 1": ["O -0.344 2.429 -0.407", "Si -1.072 1.253 0.556", "O -2.748 1.048 0.569", "O -0.119 0.349 1.602", "O -0.946 0.052 -0.747", "Si -1.972 -1.094 -1.289", "F -1.212 2.456 1.797", "F 3.130 -0.881 -0.039", "O 1.567 -0.050 -1.992", "O 1.075 -2.075 0.952", "O 2.614 1.126 1.594", "H -0.111 2.091 -1.282", "H 0.176 -0.527 1.264", "H -3.130 -0.529 -2.032", "H -2.500 -1.953 -0.194", "H -1.222 -1.970 -2.228", "H -3.190 1.591 1.236", "H 2.185 -0.353 -1.277", "H 0.686 -0.032 -1.559", "H 1.899 -1.670 0.546", "H 0.707 -2.644 0.260", "H 1.649 0.989 1.693", "H 2.877 0.394 0.978"], "saddle 2": ["O -2.553 1.710 -0.431", "Si -1.377 1.234 0.628", "O -1.437 -0.258 1.288", "O 0.083 1.985 0.585", "O -0.664 0.183 -1.354", "Si -1.169 -1.184 -2.038", "F -1.996 2.074 1.910", "F 2.683 -0.782 0.833", "O 1.871 0.800 -1.114", "O 0.496 -2.099 0.968", "O 1.929 1.023 2.596", "H -2.333 1.373 -1.316", "H 0.762 1.663 -0.059", "H -1.309 -1.064 -3.523", "H -2.503 -1.634 -1.531", "H -0.239 -2.339 -1.820", "H -0.733 -0.925 1.068", "H 2.225 0.181 -0.423", "H 0.964 0.443 -1.340", "H 1.373 -1.608 0.903", "H 0.422 -2.587 0.133", "H 1.249 1.484 2.069", "H 2.257 0.325 1.969"], "the products' complex": ["O -0.004 1.684 1.943", "Si -0.784 0.294 2.284", "O -1.807 -0.158 1.116", "O 0.195 -0.893 2.796", "O -1.051 0.156 -1.285", "Si -2.025 0.569 -2.502", "F -1.682 0.640 3.584", "F 1.647 -1.996 1.083", "O 0.210 -2.242 -1.164", "O 3.059 -0.143 -0.028", "O 0.996 1.646 -0.508", "H 0.411 1.748 1.029", "H 0.787 -1.356 2.107", "H -1.648 1.879 -3.118", "H -3.453 0.702 -2.074", "H -2.013 -0.433 -3.614", "H -1.535 -0.020 0.128", "H -0.258 -1.371 -1.240", "H 0.732 -2.171 -0.329", "H 3.655 0.219 0.643", "H 2.553 -0.872 0.436", "H 0.256 1.088 -0.890", "H 1.758 1.028 -0.397"]}, "run_times": ["search by a learned potential (OrbMol-v2) plus a model of solvation, 3 runs (11 to 23 atoms): 87 to 1,826 s each on 16 vCPUs (AMD EPYC).", "convergence of saddles, with the descents to their ends, by B3LYP-D4 in C-PCM water, in PySCF, 2 runs (23 atoms): 635 to 686 s each on 8 vCPUs (AMD EPYC).", "relaxation of the lowest candidates by B3LYP-D4 in C-PCM water, in PySCF, 3 runs (23 atoms): 263 to 387 s each on 8 vCPUs (AMD EPYC).", "vibrations by B3LYP-D4 in C-PCM water, in PySCF, 5 runs (23 atoms): 439 to 794 s each on 16 vCPUs (AMD EPYC).", "relaxation of the lowest candidates by B3LYP-D4 in C-PCM water, in PySCF, 5 runs (2 to 12 atoms): 12 to 196 s each on 4 vCPUs (AMD EPYC, Intel Xeon).", "vibrations by B3LYP-D4 in C-PCM water, in PySCF, 5 runs (2 to 12 atoms): 7 to 204 s each on 4 vCPUs (AMD EPYC).", "search by a learned potential (OrbMol-v2) plus a model of solvation, 3 runs (2 to 7 atoms): 11 to 127 s each on 4 vCPUs (AMD EPYC).", "def2-TZVPD single points in PySCF, in four functionals in SMD water, and in ωB97M-V also in C-PCM and a vacuum, 10 runs (2 to 23 atoms): 11 to 718 s each on 4 vCPUs (AMD EPYC, Intel Xeon)."]}